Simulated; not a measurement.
{"formula": "GdYBr6", "space_group": "C2", "property": "refractive index and optical absorption", "method": {"name": "r²SCAN+rVV10 by independent particles, moved to HSE06's gap, without excitons, local fields, phonons or spin–orbit coupling", "program": "dft", "known_error": "We have no test on magnets, and in our tests on 54 other crystals with direct gaps over 1.2 eV, it missed the refractive index measured below the gap by 3% on average."}, "notes": ["In a magnet one shift for all transitions is crude, and those within an ion's own shell, which colour many such crystals, are missing. Local fields would lower the index and the absorption most for light polarised perpendicular to its layers. In our tests on four layered semiconductors, that index less the one within the layers was 0.2 to 0.6 too high, so a large birefringence may be half the real one, and a small one many times too small or of the wrong sign. r²SCAN+rVV10 misplaces the f levels of Gd, so the transitions from or to them are unreliable.", "The onsets rest on HSE06's gap, which is too narrow in such halides, and leave out excitons, which lower a real edge and so take back part of that error. In our tests on five, that gap lay from 1.5 eV under the measured edge of absorption to 0.3 above it.", "The remaining notes are on the crystal's structure and ground state.", "The gap of a halide in r²SCAN+rVV10 is typically 25 to 35% too narrow, by our tests.", "r²SCAN+rVV10 can choose the wrong magnetic order, or give one to a crystal that really has none."], "caution": "The crystal's structure or ground state is in some doubt; see the notes after the results.", "structure": {"cell": {"a": 7.129, "b": 12.315, "c": 6.783, "beta": 110.45}, "sites": [["Gd", "2a", 0, 0, 0], ["Y", "2a", 0, 0.6672, 0], ["Br", "4c", 0.2413, 0.6605, 0.7522], ["Br", "4c", 0.2306, 0.832, 0.2548], ["Br", "4c", 0.2457, 0.0086, 0.7515]], "relaxed_in": "r²SCAN+rVV10", "starting_structure": "a calculated one from the Open Quantum Materials Database"}, "values": {"refractive_index_at_long_wavelengths": 1.83, "electronic_permittivity": 3.36, "refractive_index_at_589_nm": 1.87, "refractive_index_at_589_nm_by_polarisation": {"perpendicular to the ab plane": 1.85, "along a": 1.88, "along b": 1.88}, "birefringence_at_long_wavelengths": 0.028, "birefringence_at_589_nm": 0.032, "abbe_number": 31, "onset_of_direct_absorption_at_1_per_μm_eV": 4.87, "onset_above_band_gap_eV": 0.23, "onset_of_direct_absorption_at_10_per_μm_eV": 5.73, "direct_absorption_at_589_nm_per_μm": 0, "efficiency_of_an_ideal_solar_cell_0.5_μm_thick_by_direct_absorption_percent": 0.0}, "ground_state": {"method": "r²SCAN+rVV10", "program": "dft", "energy_above_hull_meV_per_atom": 14, "magnetic_order": "ferromagnetic", "kind_of_order_is_decided_in_this_method": false}, "notes_on_the_results": {"notes": ["Every transition is moved up by 1.23 eV, which makes the least direct gap 4.72 eV, as in HSE06. The band gap in HSE06 is 4.64 eV, and without phonons nothing is absorbed between the two.", "The transition across r²SCAN+rVV10's least direct gap, at Γ, is forbidden or nearly so: its Kane energy 2|p|²/m is under 0.01 eV. The first transition at that point whose mean Kane energy is 1 eV or more lies 1.33 eV higher.", "The polarisations' onsets lie close together: their spread, from where one reaches 1 per μm to where all do, is 0.02 eV.", "Up to 12 eV, the mean ε₂, smoothed by 0.1 eV, has peaks of 4.4 at 6.5 eV and 5.2 at 8.5 eV.", "The remaining notes are on the crystal's structure and ground state.", "The magnetic order is undecided, since the lowest states are too close to rank with confidence.", "The gap depends on the order: in r²SCAN+rVV10 and on the same k-points, another state, with opposed spins and no net moment, has a gap that is 0.05 eV wider."]}, "run_times": {"this_property": ["HSE06 single point with band energies (8 atoms, 3×3×3 k-mesh, bands at 6 k-points, spin-polarised): 27 s on 16 vCPUs (AMD EPYC).", "r²SCAN+rVV10 single point with independent-particle optics (8 atoms, 160 k-points, 40-point k-mesh for the optics, 104 bands, k·p interpolation between the k-points, spin-polarised): 41 s on 16 vCPUs (AMD EPYC).", "r²SCAN+rVV10 single point with independent-particle optics (8 atoms, 160 k-points, 1 k-point for the optics, 37 empty bands, spin-polarised): 78 s on 16 vCPUs (Intel Xeon).", "Together these used 39 vCPU-minutes."]}}